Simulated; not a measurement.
{"formula": "CdGeP2", "space_group": "I-42d", "property": "the gap and the moments in a hybrid functional", "method": {"name": "a hybrid functional, starting from the crystal as relaxed in r²SCAN", "program": "dft", "settings": {"hybrid": "PBE0"}, "run_in": "PBE0", "as_run": ["The DFT code calculated the crystal as relaxed in r²SCAN, with no atom moved, in PBE0, which has 25% exact exchange at every range, with the rest of exchange and correlation from PBE."], "in_general": "Bands and any moments are made self-consistent in the hybrid from the ground state's magnetic order, with atoms held and without spin–orbit coupling. The less a crystal screens, the more exact exchange it needs. In our tests against 125 nonmagnetic solids' measured gaps, HSE06 was mostly nearer where PBE0 gave under 5 eV, which averaged 0.5 too wide. PBE0 was nearer above. Beyond 6.5 eV both fell short. The DFT code gives the levels and the moments, and our own scripts find the band edges among them."}, "notes": ["The DFT code calculated the crystal as relaxed in r²SCAN, with no atom moved, in PBE0, which has 25% exact exchange at every range, with the rest of exchange and correlation from PBE."], "structure": {"cell": {"a": 5.76, "c": 10.828}, "sites": [["Cd", "4a", 0, 0, 0], ["Ge", "4b", 0, 0, 0.5], ["P", "8d", 0.2834, 0.25, 0.125]], "relaxed_in": "r²SCAN", "starting_structure": "a measured one from the Crystallography Open Database"}, "values": {"band_gap_by_PBE0_in_eV": 2.29}, "notes_on_the_results": {"notes": ["Band gap (PBE0): 2.29 eV, direct, at Γ. r²SCAN's own gap is 1.25 eV, and direct."]}, "run_times": {"this_calculation": ["PBE0 single point with band energies (8 atoms, 75 k-points, bands at 3 k-points): 26 s on 16 vCPUs (AMD EPYC)."]}}